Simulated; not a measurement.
{"formula": "K6Na3GaSb4", "space_group": "P6_3/mmc", "property": "point defect", "of": {"defect": "Na on K's site"}, "method": {"name": "HSE06 supercell at one k-point, with the atoms held where r²SCAN+rVV10 left them after a search in PBEsol, and corrected for its size", "program": "VASP 6.6.1, with our DFT code for the band gap and the permittivities, and pydefect 0.10.1 for the correction", "known_error": "This sort of defect wasn't checked systematically, but donors' levels deeper than 0.1 eV were 0.3 eV from measured ones on average, and anion vacancies' 0.5 eV; it binds localised holes less deeply than our study in r²SCAN, by up to 2 eV in the widest gaps."}, "notes": ["Charges from +2 to −2 were calculated, in a supercell of 56 atoms whose images lie 10.1 Å apart. There, at one mean-value k-point, away from Γ, VASP relaxed 17 defect structures with PBEsol, and then, with r²SCAN+rVV10, the best at each charge that the defect held. A relaxation stops, often at its first step in the second functional, once it is predicted to gain under 4 meV more in the first or 8 meV in the second, and that gain is counted. One that runs out of steps may have up to 50 meV left. The size correction (after Kumagai and Oba) uses a static permittivity of 9.8 to 12.2 by axis.", "An electron that might trap itself beside it wasn't sought. Only the nearest neighbours are listed, so longer bonds may be left out.", "The remaining notes are on the crystal's structure and ground state.", "Without spin–orbit coupling, a narrow gap in r²SCAN+rVV10 of a compound of Sb, Te, Hg or Tl can be too wide as well as too narrow."], "structure": {"cell": {"a": 10.103, "c": 10.422}, "sites": [["K", "12k", 0.208, 0.416, 0.5384], ["Na", "6h", 0.1153, 0.2306, 0.25], ["Ga", "2c", "1/3", "2/3", 0.25], ["Sb", "2a", 0, 0, 0], ["Sb", "6h", 0.482, 0.964, 0.25]], "relaxed_in": "r²SCAN+rVV10", "starting_structure": "a calculated one from the Materials Project"}, "values": {"host_band_gap_eV": 1.38, "stable_charges": [0], "transition_levels": []}, "ground_state": {"method": "r²SCAN+rVV10", "program": "our DFT code", "energy_above_hull_meV_per_atom": 0, "magnetic_order": "none"}, "notes_on_the_results": {"notes": ["VASP then ran HSE06 on four of the defect's structures and on the perfect cell, with the atoms held. Those are the states that were stable in r²SCAN or might become so, and the hybrid hasn't tested any other charge. The valence-band top is the perfect cell's highest level, moved by r²SCAN's step from its k-point to the true top, and the gap of 1.4 eV is HSE06's by our DFT code. These values leave out spin–orbit coupling, which narrows the ground state's gap by 0.07 eV.", "The defect is neutral at every Fermi level, with no level found in the gap. No positive state was found to be stable in the gap (though the crossing (+1/0) lies only 0.05 eV inside the valence band). No negative state was found to be stable in the gap (though the crossing (0/−1) lies only 0.27 eV inside the conduction band).", "Counting from the valence-band top, the study from r²SCAN+rVV10's energies, in the same gap, has (+1/0) at 0.14 eV. That study's energy at a charge of +1 isn't plain r²SCAN's, whose self-interaction tends to spread a carrier. The trapped hole's energy is taken from its orbital, as calculated in the same structure without that carrier.", "At a charge of 0, it has 3 Na at 3.33 to 3.65 Å, 5 Sb at 3.40 to 3.98 Å, 5 K at 3.63 to 4.30 Å and 1 Ga at 3.88 Å, where K had 3 Na at 3.42 to 3.85 Å, 5 Sb at 3.61 to 3.86 Å, 1 Ga at 3.72 Å and 5 K at 3.73 to 4.41 Å."]}, "run_times": {"this_property": ["Our DFT code, r²SCAN single point (28 atoms, 3×3×3 k-mesh): 24 s on 4 vCPUs (AMD EPYC).", "Our DFT code, r²SCAN single point (28 atoms, 4×4×4 k-mesh): 7 s on 16 vCPUs (AMD EPYC).", "Our DFT code, r²SCAN single point with band energies, 3 runs (28 atoms, 3×3×3 k-mesh): from 12 s (bands at 6 k-points) to 18 s (bands at 18 k-points) on 16 vCPUs (AMD EPYC), summing to 45 s.", "Our DFT code, r²SCAN single point with band energies (28 atoms, 3×3×3 k-mesh, bands at 4 k-points): 36 s on 4 vCPUs (AMD EPYC).", "Our DFT code, HSE06 single point with band energies (28 atoms, 2×2×2 k-mesh, bands at 1 k-point): 2.2 min on 32 vCPUs (AMD EPYC).", "Our DFT code, r²SCAN DFPT Γ-point phonons, permittivity and Born charges with their ground state (28 atoms, 3×3×3 k-mesh, 4×4×4 k-mesh for the density and further k-points of its own for the field's response): 5.2 min on 16 vCPUs (AMD EPYC).", "pydefect, finite-size charge corrections, 27 runs: 2 to 6 s each on 4 vCPUs, summing to 69 s.", "Its runs, timed or not, include those on the perfect crystal, and the semilocal search for the defect's structures."]}}